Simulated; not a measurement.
{"material": "amorphous Ge₂₉Sb₁₉Se₂₉Te₂₃", "nominal_atomic_percent": {"Ge": 29.0, "Sb": 19.0, "Se": 29.0, "Te": 23.0}, "how_its_cells_were_made": "A learned potential (a NEP) cooled 6 melts of about 100 atoms (starting temperature 1200 K) at 0.7 to 2.1 K/ps, under 0.3 GPa, and another, PET-MAD, annealed them. VASP, in r²SCAN+rVV10 without spin, then relaxed each glass's atoms and volume at 0 K. The melts were cooled under a load, which was chosen to bring six trial glasses near their measured densities. So fast a quench leaves more disorder than a real glass has, and the composition may really crystallise or unmix.", "cell": "Number 4 of 6. One cell's values scatter about the glass's.", "atoms_in_the_cell": {"Ge": 30, "Sb": 20, "Se": 30, "Te": 24}, "structure": {"method": "A learned potential's quench, last relaxed in r²SCAN+rVV10 by our DFT code.", "cubic_cell_side_angstrom": 14.597, "positions_angstrom": {"Ge": [[11.16, 0.08, 12.81], [5.05, 3.41, 11.24], [2.54, 13.19, 0.36], [4.68, 12.28, 12.14], [4.14, 3.93, 2.18], [1.02, 6.77, 13.71], [5.54, 7.95, 4.39], [1.3, 10.01, 0.89], [4.45, 13.46, 3.69], [8.38, 5.41, 12.15], [11.67, 8.24, 5.81], [13.22, 7.12, 12.76], [9.16, 12.55, 9.44], [6.04, 7.89, 7.95], [12.48, 11.13, 9.33], [12.59, 4.27, 5.29], [6.16, 4.51, 5.84], [4.73, 1.2, 12.6], [1.87, 7.27, 8.97], [12.08, 9.19, 10.93], [5.53, 5.91, 9.78], [12.63, 7.52, 9.05], [3.72, 11.25, 8.38], [7.1, 11.42, 8.66], [8.64, 9.56, 2.68], [14.01, 3.78, 8.4], [8.44, 12.38, 4.88], [7.42, 2.88, 0.04], [9.53, 8.19, 13.61], [7.68, 1.43, 3.54]], "Sb": [[4.32, 8.03, 1.78], [0.42, 13.15, 3.65], [9.45, 8.51, 10.91], [0.34, 5.52, 1.39], [11.13, 6.11, 2.27], [0.11, 10.77, 7.86], [0.92, 9.22, 4.36], [12.18, 0.87, 9.29], [11.65, 2.15, 1.6], [12.24, 11.13, 13.16], [2.94, 2.78, 5.03], [2.79, 4.91, 12.75], [9.92, 13.17, 1.2], [13.82, 0.53, 5.44], [3.03, 10.56, 2.83], [3.89, 4.29, 7.33], [1.81, 0.75, 6.78], [7.47, 0.88, 7.51], [2.03, 12.42, 11.58], [14.02, 2.98, 12.68]], "Se": [[10.99, 6.61, 7.57], [11.49, 2.2, 11.45], [12.61, 4.89, 13.88], [5.64, 12.49, 7.17], [9.5, 1.1, 0.03], [6.73, 10.06, 4.03], [11.76, 3.2, 7.99], [2.7, 13.34, 9.32], [12.91, 6.61, 4.2], [7.98, 9.4, 7.75], [6.3, 4.51, 3.42], [0.36, 4.65, 6.45], [2.47, 0.24, 12.93], [3.55, 7.01, 10.76], [13.72, 11.07, 4.93], [6.05, 14.12, 11.49], [14.36, 8.64, 2.08], [5.55, 1.34, 0.26], [9.17, 7.38, 3.44], [10.27, 11.21, 3.37], [13.96, 8.32, 7.16], [10.15, 5.87, 10.72], [2.58, 8.59, 13.99], [0.09, 11.67, 14.33], [6.62, 6.92, 11.74], [9.15, 0.34, 9.61], [7.12, 6.76, 5.99], [11.59, 14.42, 2.77], [8.87, 6.0, 14.43], [10.8, 11.95, 7.81]], "Te": [[0.44, 1.69, 9.54], [14.31, 5.71, 10.2], [4.58, 2.09, 8.93], [7.92, 9.88, 0.18], [7.36, 13.44, 2.54], [13.3, 12.99, 11.0], [5.54, 10.36, 10.53], [13.53, 0.62, 14.16], [1.01, 9.51, 10.36], [1.59, 3.19, 0.25], [9.99, 3.8, 3.43], [5.32, 1.08, 5.15], [9.33, 11.61, 11.82], [3.95, 8.7, 6.39], [9.47, 0.36, 5.45], [8.22, 3.61, 7.19], [14.04, 2.6, 3.51], [5.03, 5.36, 14.53], [4.94, 11.84, 0.09], [7.69, 2.92, 11.85], [2.68, 0.4, 2.39], [2.61, 6.17, 3.09], [11.85, 8.64, 0.15], [2.52, 12.77, 5.55]]}}, "density": {"method": "The volume that VASP's r²SCAN+rVV10 gave after the learned potential's quench.", "known_error": "It was about 4% under the measured density in 32 chalcogenide glasses and films.", "g_per_cm3": 5.36}, "thermal_conductivity": {"method": "Calculated by the harmonic theory of Allen and Feldman, in r²SCAN+rVV10 without spin, by our plane-wave PAW DFT code. That relaxed the cell's atoms again at its volume, to 0.003 eV/Å, and found its force constants by perturbation theory, at 300 eV and Γ. They were interpolated to 4×4×4 wavevectors, with the long-ranged forces of the Born charges. A mode's diffusivity sums its couplings to the others by the heat flux, and we gave that sum's delta function a Gaussian's standard deviation of 0.33 meV, which is four spacings of the lower half of the modes. The modes have Bose–Einstein statistics, and the structure is frozen at every temperature. Anharmonicity, the long free paths of sound waves, any electrons' heat and a film's interfaces are left out.", "known_error": "It usually reads low, and it failed its check on changes. For about 35 chalcogenide glasses and films at room temperature, it gave a median of about 0.75 of the measured value, and 0.6 to 1.15 for eight in ten. Most bulk selenides read about 0.7, as did Ge₂Sb₂Te₅, the best-measured film, while one laboratory's films and two Te-rich glasses mostly read high. It followed the changes among bulk Ge–Ga–Se glasses, but among like tellurides it did worse than assuming none. Other temperatures are unchecked, and many such glasses soften or crystallise below 600 K.", "at_300_k_w_per_m_k": 0.168, "along_x_y_and_z_at_300_k_w_per_m_k": [0.155, 0.185, 0.163], "by_temperature_w_per_m_k": {"100 K": 0.154, "150 K": 0.162, "200 K": 0.165, "250 K": 0.167, "300 K": 0.168, "400 K": 0.169, "500 K": 0.169, "600 K": 0.169}}, "dielectric_response": {"method": "Perturbation theory in r²SCAN+rVV10 by our DFT code, on one shifted k-point, with the ions' part from the harmonic modes at Γ. One soft mode can dominate that part in a cell.", "known_error": "These weren't checked against measurements, and defect levels in a quenched cell's gap can inflate them. In 99 chalcogenide cells the electronic constant was a median 6% above that of a method in VASP, and the static one 9%. In this cell, the program warned that the k-points may be too few for this response.", "electronic_dielectric_constant": 16.4, "static_dielectric_constant": 43.7, "mean_born_charges_e": {"Ge": 2.27, "Sb": 2.69, "Se": -2.44, "Te": -2.02}}, "notes_on_the_results": {"remarks": ["1 of the 6 melts showed Bragg peaks at first, and ended amorphous only when cooled again, faster."]}, "run_times": ["r²SCAN+rVV10 relaxation, perturbation theory with a field and Allen–Feldman sums in our DFT code (104 atoms): 1,232 s on 16 vCPUs (AMD EPYC)."]}